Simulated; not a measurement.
{"formula": "CuMg2AlSe4", "space_group": "I-42m", "property": "point defect", "of": {"defect": "Al on Mg's site"}, "method": {"name": "r²SCAN supercell at one k-point, searched from several starting structures in PBEsol, corrected for its size, and set against HSE06's band edges", "program": "VASP 6.6.1, with our DFT code for the band edges and the permittivity, and pydefect 0.10.1 for the correction", "known_error": "This sort of defect wasn't checked systematically, but donors' levels deeper than 0.1 eV were 0.4 eV from measured ones on average, and anion vacancies' 0.6 eV; formation energies were 0.5 eV off for Schottky and Frenkel pairs, nearly all in halides, and a like calculation of neutral oxygen vacancies was 0.8 eV off."}, "notes": ["Charges from +1 to −1 were calculated, in a supercell of 48 atoms whose images lie 10.8 Å apart. There, at one mean-value k-point, away from Γ, VASP relaxed eleven defect structures with PBEsol, and then, with r²SCAN, the best at each charge that the defect held. A relaxation stops, often at its first step in the second functional, once it is predicted to gain under 4 meV more in the first or 8 meV in the second, and that gain is counted. One that runs out of steps may have up to 50 meV left. The size correction (after Kumagai and Oba) uses a static permittivity of 7.5 to 7.7 by axis.", "The remaining notes are on the crystal's structure and ground state.", "r²SCAN puts Cu's and Ag's filled d levels too high, so such a compound's gap is typically 0.6 to 1.1 eV too narrow, and can close."], "caution": "Some of these results are doubtful; see the notes after them.", "structure": {"cell": {"a": 5.767, "c": 11.493}, "sites": [["Cu", "2a", 0, 0, 0], ["Mg", "4d", 0, 0.5, 0.25], ["Al", "2b", 0, 0, 0.5], ["Se", "8i", 0.2457, 0.2457, 0.3844]], "relaxed_in": "r²SCAN", "starting_structure": "a calculated one from the Alexandria database"}, "values": {"host_band_gap_eV": 2.72, "stable_charges": [1, 0], "further_charges_may_be_stable": true, "transition_levels": [{"charges": "+1/0", "above_valence_band_eV": null, "below_conduction_band_eV": null}], "formation_energy_with_fermi_level_at_valence_band_top_eV": {"+1": -0.97, "0": null, "-1": 4.47}, "formation_energy_with_fermi_level_in_mid_gap_eV": 0.38, "growth_for_these_energies": {"favours_the_defect": "most", "chemical_potentials_from_elements_at_0_K_eV": {"Al": -1.42, "Mg": -2.15}, "in_equilibrium_with": ["the phases into which the crystal would decompose, in its place", "elemental Cu", "solid MgSe from the Materials Project", "solid CuAlSe₂ from the Materials Project", "solid MgAl₂Se₄ (structure by analogy)"]}, "opposite_growth": {"chemical_potentials_from_elements_at_0_K_eV": {"Al": -2.26, "Mg": -2.62}, "in_equilibrium_with": ["the phases into which the crystal would decompose, in its place", "solid MgSe from the Materials Project", "solid CuAlSe₂ from the Materials Project", "solid Cu₂AlSe₃ from OQMD"], "adds_to_formation_energy_eV": 0.37}}, "ground_state": {"method": "r²SCAN", "program": "our DFT code", "energy_above_hull_meV_per_atom": 18, "magnetic_order": "none"}, "notes_on_the_results": {"notes": ["Aligned by the mean electrostatic potential, HSE06's valence-band top lies 0.74 eV below r²SCAN's, and its conduction-band bottom 0.04 eV above r²SCAN's, whose gap is 1.94 eV with the supercell's settings. Unless it is said below, a deep level stays put while those edges move, so its depth changes by that edge's shift.", "The level (+1/0) isn't settled: at a charge of 0, the search for a trapped electron found only one that has at most a quarter of its orbital on any one atom, and whose depth this method can't give. It isn't known whether the defect can turn negative.", "At a charge of +1, it has 4 Se at 2.43 Å, where Mg had 4 Se at 2.56 Å.", "At a charge of −1 it or the atoms near it can rearrange, but the best such structure that was found misses being stable by 0.05 eV where it comes nearest: it has 3 Se at 2.47 to 2.54 Å, 1 Al at 2.70 Å, 1 Cu at 2.82 Å and 1 Mg at 2.95 Å, where Mg had 4 Se at 2.56 Å (of which 1 Se is now 3.79 Å away), and lies 1.4 Å off the site.", "These energies put the crystal 18 meV per atom above its competing phases of other formulas, which is within the functional's error, so it is taken as level with them, which narrows the chemical potentials' range or fixes them.", "These further numbers aren't settled. By r²SCAN's own states, at +1, 0 and −1, (+1/0) lies 0.33 eV inside the conduction band. At a charge of 0 the search for a trapped electron found one that is bound by 0.03 eV, but only 24% of it lies on its leading atom. The distortion that traps the electron costs 0.81 eV, so that its light would peak at 1.87 eV.", "These numbers aren't settled, and are only for information. With the Fermi level at the valence-band top, the formation energy came out at 1.70 eV or less at a charge of 0. A bound isn't a run's energy, but that of the next charge with a weakly bound carrier added.", "With the Fermi level less than 0.97 eV above the valence-band top its energy is below zero, so it would form until it had pushed the Fermi level back.", "Only the nearest neighbours are listed, so longer bonds may be left out. HSE06 often makes so wide a gap too narrow, by a few tenths of an eV or, in the widest, by over 2 eV, so levels may lie further from one edge or both than is given, and one just inside the true gap may be missed. The edges' error also passes into the formation energies of charged states, and of those with a shallow or localised carrier."]}, "run_times": {"this_property": ["Our DFT code, r²SCAN single point (8 atoms, 75 k-points): 10 s on 4 vCPUs (AMD EPYC).", "Our DFT code, HSE06 single point with band energies (8 atoms, 75 k-points, bands at 2 k-points): 40 s on 16 vCPUs (AMD EPYC).", "Our DFT code, r²SCAN single point with band energies (8 atoms, 5×5×5 k-mesh, bands at 4 k-points): 11 s on 4 vCPUs (AMD EPYC).", "Our DFT code, r²SCAN DFPT Γ-point phonons, permittivity and Born charges with their ground state (8 atoms, 75 k-points, further k-points of its own for the field's response): 34 s on 16 vCPUs (AMD EPYC).", "pydefect, finite-size charge corrections, 14 runs: 2 to 3 s each on 4 vCPUs (AMD EPYC), summing to 37 s.", "Its runs, timed or not, include those on the perfect crystal, and any on an element, but not those behind its hull of competing phases."]}}